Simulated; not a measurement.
{"formula": "Cs3Y2PaS6", "space_group": "C2/m", "property": "magnetic ground state among collinear orders", "method": {"name": "r²SCAN+rVV10", "program": "dft", "known_error": "On compounds of Ce, Yb and the actinides in our tests, it told rightly whether a magnet has a net moment or is an antiferromagnet in 29 of 41, and gave moments to 30 of 43 that have no magnetic order. Its competing phases and elements may have used any of our builds. Put on one zero, their energies agreed within 0.13 meV per atom in nine of ten, but about one magnetic run in fifty ended in another state."}, "notes": ["The moments are spins alone, and a site's is that within a sphere whose radius is about 0.4 of its atom's shortest bond.", "The values with spin–orbit coupling rest on a further run, with no atom moved and the spins started along c. All the others leave it out.", "Few compounds of Pa have been made, so a missing competing phase is likelier than usual.", "A partly filled 5f shell has several states in r²SCAN, and a calculation can end in one that is up to 0.1 eV per atom above the lowest, with another gap and another ranking of the magnetic orders.", "The moments on protactinium are the spins alone, without the orbital moment, which opposes the spin and is usually as large or larger. The real moments on protactinium, and their order, may be quite different, or they may vanish.", "r²SCAN puts the filled 5f levels of protactinium too high and the empty ones too low, which can close a gap.", "r²SCAN+rVV10 can give a metal moments that are too large, or that the real one lacks, and can choose the wrong order."], "caution": "Some of these results are doubtful; see the notes after them.", "structure": {"cell": {"a": 7.036, "b": 12.187, "c": 8.377, "beta": 106.26}, "sites": [["Cs", "2a", 0, 0, 0], ["Cs", "4g", 0, 0.3321, 0], ["Y", "4h", 0, 0.1666, 0.5], ["Pa", "2d", 0, 0.5, 0.5], ["S", "4i", 0.2291, 0, 0.6849], ["S", "8j", 0.2278, 0.3337, 0.6844]], "relaxed_in": "r²SCAN+rVV10", "starting_structure": "a calculated one from the Alexandria database"}, "values": {"magnetic_order": "antiferromagnetic", "kind_of_order_is_decided_in_this_method": true, "net_moment_μB_per_formula_unit": 0.0, "site_moments_μB": {"Y": [0.04, -0.04], "Pa": [0.99, -0.99]}, "with_spin_orbit": {"sizes_of_spin_moments_μB": {"Pa": 0.89}}, "without_it_on_the_same_k_points": {"sizes_of_spin_moments_μB": {"Pa": 0.99}}, "list_of_orders": [{"order": "the ground state's order (spins opposed in none of the Pa–Pa pairs at 7.04 Å and all at 8.38 Å)", "energy_meV_per_magnetic_atom": -4.0}, {"order": "parallel spins", "energy_meV_per_magnetic_atom": 0}, {"order": "spins opposed in 2/3 of the Pa–Pa pairs at 7.04 Å and none at 8.38 Å", "energy_meV_per_magnetic_atom": 2.9}, {"order": "spins opposed in 2/3 of the Pa–Pa pairs at 7.04 Å and all at 8.38 Å", "energy_meV_per_magnetic_atom": 4.6}]}, "ground_state": {"method": "r²SCAN+rVV10", "program": "dft", "energy_above_hull_meV_per_atom": 23}, "notes_on_the_results": {"notes": ["By their coarse meshes of k-points, the list's energies can be several meV off.", "Spins are parallel out to 7.04 Å, and opposed in all of the Pa–Pa pairs at 8.38 Å and in all at 9.31 Å. The spins form alternating (001) layers, 8.0 Å apart. With its spins parallel, the net moment is 1.31 μB per formula unit, which counts the spin outside the spheres too.", "This is the lowest state found from seven collinear starts. The list's distances and energies, per Pa, are from rougher runs with fewer k-points, on the structure relaxed from parallel spins. With the full k-points, and relaxed only where that promised a gain, this state lies 4.7 meV per Pa below parallel spins. Relaxing this order promised next to no gain, so its structure is the one to which the parallel start relaxed. The list leaves out the state without moments, which lies at +375."]}}